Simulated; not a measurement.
{"formula": "AgRhF4", "space_group": "P2_1/c", "property": "spin–orbit splittings at the band edges", "method": {"name": "r²SCAN with spin–orbit coupling", "program": "dft", "known_error": "In our tests on 11 semiconductors with no atom heavier than tellurium, r²SCAN's split-off energies were typically 5% under the measured ones (in Carrier and Wei, arXiv:cond-mat/0403409), while its gaps are usually too narrow, and its spin splittings have had only one test against measurement (Sakano et al., arXiv:1205.3005)."}, "notes": ["The bands, and so the gap, were made self-consistent with spin–orbit coupling, with no atom moved.", "The crystal has an inversion, which with time reversal keeps every level twofold, so no band's spins are split.", "Coordinates of k are in the reciprocal axes of the conventional cell.", "The remaining notes are on the crystal's structure and ground state.", "r²SCAN puts Cu's and Ag's filled d levels too high, so such a compound's gap is typically 1 to 2 eV too narrow, and can close."], "values": {"r²SCAN_gap_without_the_coupling_eV": 0.84, "r²SCAN_gap_with_the_coupling_eV": 0.83, "valence_top_at": "Γ", "conduction_bottom_at": "zone-boundary point k = (0.5, 0, 0)", "valence_spin_splitting_meV": 0, "valence_spin_splitting_coefficient_α_eV_Å": 0, "conduction_spin_splitting_meV": 0, "conduction_spin_splitting_coefficient_α_eV_Å": 0}, "structure": {"cell": {"a": 6.086, "b": 4.974, "c": 5.222, "beta": 95.63}, "sites": [["Ag", "2a", 0, 0, 0], ["Rh", "2d", 0.5, 0, 0.5], ["F", "4e", 0.1963, 0.1244, 0.4009], ["F", "4e", 0.3928, 0.6674, 0.3118]], "relaxed_in": "r²SCAN", "starting_structure": "a guess, made by putting other elements into another crystal's structure, and relaxing or resizing it with learned potentials"}, "ground_state": {"method": "r²SCAN", "program": "dft", "energy_above_hull_meV_per_atom": 4, "magnetic_order": "none"}, "notes_on_the_results": {"notes": ["Without the coupling, neither edge is a threefold level that lies clear of the other bands, so no split-off energy is given."]}, "run_times": {"this_property": ["r²SCAN+SOC single point with band energies (12 atoms, 90 k-points, with a search for the band edges over many further k-points): 12 s on 16 vCPUs (AMD EPYC)."]}}